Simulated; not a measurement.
{"formula": "BiMn2InO6", "space_group": "R3", "property": "relaxed structure and formation energy", "method": {"name": "r²SCAN+U (U = 1.7 eV on Mn)", "program": "dft", "known_error": "On oxides and halides with a U in our tests, it missed measured formation enthalpies by 0.03 eV per atom and volumes by 1% on average. Its competing phases and elements may have used any of our builds. Put on one zero, their energies agreed within 0.13 meV per atom in nine of ten, but about one magnetic run in fifty ended in another state."}, "notes": ["A learned potential took the relaxation's first steps, and DFT finished it. No distortion of lower symmetry was looked for, except any that an order of spins or orbitals brings, so the crystal may be unstable against one.", "The values with spin–orbit coupling rest on a further run, with no atom moved and the spins started along c. All the others leave it out. In our tests on four compounds of Pb, formation energies lay 0.12 eV per atom below measured enthalpies on average without the coupling, and 0.03 below with it.", "The hull is built from a list of measured and predicted phases of these elements, in the same method. Most of those were relaxed by a learned potential and then loosely by DFT, which in a few left the potential's cell as it was.", "The energies of the metals with a U, and of O₂, F₂ and Cl₂, each have a shift that is fitted to measured formation enthalpies.", "A label such as Mn1 counts that element's sites, in the structure's order.", "Our list of phases has no other structure of this formula, so none was compared.", "In our tests on oxides of divalent Mn or Ni, the gap in r²SCAN with a U was mostly too narrow, by up to 1.8 eV.", "r²SCAN+U can choose the wrong magnetic order, or give one to a crystal that really has none."], "structure": {"cell": {"a": 5.419, "c": 14.036}, "sites": [["Bi", "3a", 0, 0, 0], ["Mn", "3a", 0, 0, 0.2195], ["Mn", "3a", 0, 0, 0.7268], ["In", "3a", 0, 0, 0.512], ["O", "9b", 0.0605, 0.6931, 0.7964], ["O", "9b", 0.0883, 0.3343, 0.2911]], "relaxed_in": "r²SCAN+U (U = 1.7 eV on Mn)", "before_relaxation": {"source": "a calculated one from the Alexandria database", "space_group": "R3", "cell": {"a": 5.489, "c": 14.284}, "sites": [["Bi", "3a", 0, 0, 0], ["Mn", "3a", 0, 0, 0.2178], ["Mn", "3a", 0, 0, 0.7239], ["In", "3a", 0, 0, 0.5105], ["O", "9b", 0.0585, 0.6937, 0.7942], ["O", "9b", 0.0858, 0.3379, 0.2895]]}}, "values": {"formation_energy_eV_per_atom": -1.78, "energy_above_hull_meV_per_atom": 68, "band_gap_eV": 0.48, "gap_is_direct": false, "least_direct_gap_eV": 0.81, "density_g_per_cm3": 7.39, "volume_Å3_per_atom": 11.9, "magnetic_order": "ferromagnetic", "kind_of_order_is_decided_in_this_method": true, "net_moment_μB_per_formula_unit": 8.0, "formation_energy_with_spin_orbit_eV_per_atom": -1.73, "band_gap_with_spin_orbit_eV": 0.47, "dimensions_of_bonding": 3, "is_polar": true, "nearest_neighbours_Å": {"Mn–O": 1.91, "In–O": 2.16, "Bi–O": 2.36}, "neighbours": {"Bi": "6 O (3 at 2.36 and 3 at 2.39 Å)", "Mn1": "6 O (3 at 1.91 and 3 at 2.00 Å) [MnO₆ octahedron, angles 85 to 96°]", "Mn2": "6 O (3 at 2.09 and 3 at 2.16 Å) [MnO₆ octahedron, angles 81 to 100°]", "In": "6 O (3 at 2.16 and 3 at 2.26 Å)", "O1": "2 Mn at 2.00 and 2.09 Å, 1 In at 2.16 Å and 1 Bi at 2.39 Å", "O2": "2 Mn at 1.91 and 2.16 Å, 1 In at 2.26 Å and 1 Bi at 2.36 Å"}, "shortest_distances_of_other_pairs_Å": {"Mn–In": 3.01, "Bi–Mn": 3.08, "Bi–In": 3.81, "Mn–Mn": 3.85}, "lowest_mixture_of_other_formulas": [{"formula": "BiMn2O5", "space_group": "Pbam", "share_of_atoms": 0.32, "formation_energy_eV_per_atom": -1.814, "structure_is_from": "the Materials Project"}, {"formula": "Mn3O4", "space_group": "I4_1/amd", "share_of_atoms": 0.28, "formation_energy_eV_per_atom": -2.061}, {"formula": "In2O3", "space_group": "Ia-3", "share_of_atoms": 0.25, "formation_energy_eV_per_atom": -1.94, "structure_is_from": "the Materials Project"}, {"formula": "Bi2O3", "space_group": "P2_1/c", "share_of_atoms": 0.15, "formation_energy_eV_per_atom": -1.373, "structure_is_from": "the Materials Project"}], "energy_above_that_mixture_meV_per_atom": 68}, "notes_on_the_results": {"notes": ["Through its 6 O, Bi shares a face with 1 Mn, edges with 3 Mn, and corners with 3 Mn and 6 In. Through its 6 O, Mn1 shares a face with 1 Bi, edges with 3 In, and corners with 3 Bi and 6 Mn (Mn–O–Mn 140 to 154°). Through its 6 O, Mn2 shares a face with 1 In, edges with 3 Bi, and corners with 6 Mn (Mn–O–Mn 140 to 154°) and 3 In. Through its 6 O, In shares a face with 1 Mn, edges with 3 Mn, and corners with 6 Bi and 3 Mn.", "The formation energy is relative to rhombohedral Bi, Mn's fitted energy, tetragonal In and O₂'s fitted energy.", "Occupations of the d shells' natural orbitals, out of 1 for each spin, with U = 1.7 eV on Mn: Mn1, majority 0.99 × 3, 0.60 × 2 and minority 0.25 × 2, 0.10 × 2, 0.09; Mn2, majority 1.00 × 2, 0.99, 0.92 × 2 and minority 0.11 × 2, 0.04 × 3.", "The band gap is indirect, from the zone-boundary point k = (0.5, 0, 0.5) to the zone-boundary point k = (0, 0.5, 1). Both edges of the gap belong to the majority spin. The least direct gap within one spin lies at a point near k = (0.47, 0.05, 0.48). Here k is in the reciprocal axes of the conventional cell.", "Spin–orbit coupling changes the gap by at most a third, and on average narrows the direct gaps by under a third of the least one, so the bands are taken not to be inverted by it."]}, "run_times": {"relaxation_and_ground_state": ["The learned potential PET-OMat, first guess at the structure, which DFT may not use (10 atoms): 11 s on 4 vCPUs (AMD EPYC).", "r²SCAN+U single point, 7 runs (spin-polarised): from 8 s (10 atoms, 100 k-points, light settings) to 23 s (10 atoms, 7×7×7 k-mesh) on 4 vCPUs (AMD EPYC), summing to 94 s.", "r²SCAN+U single point, 7 runs (spin-polarised): from 10 s (20 atoms, 64 k-points, light settings) to 36 s (20 atoms, 168 k-points) on 16 vCPUs (AMD EPYC), summing to 1.9 min.", "r²SCAN+U relaxation, 3 runs (spin-polarised): from 14 s (10 atoms, 162 k-points, 8 steps) to 40 s (20 atoms, 80 k-points, 8 steps) on 16 vCPUs (AMD EPYC), summing to 76 s.", "r²SCAN+U single point with band energies, 3 runs (10 atoms, 7×7×7 k-mesh, spin-polarised): from 11 s (bands at 15 k-points) to 25 s (bands at 176 k-points) on 16 vCPUs (AMD EPYC), summing to 48 s.", "r²SCAN+U single point with band energies (10 atoms, 100 k-points, bands at 16 k-points, spin-polarised): 14 s on 4 vCPUs (AMD EPYC).", "r²SCAN+U+SOC single point with band energies, 2 runs (10 atoms, 100 k-points): 12 s (bands at 16 k-points) and 21 s (with a search for the band edges over many further k-points) on 16 vCPUs (AMD EPYC).", "Together these used 80 vCPU-minutes."]}}